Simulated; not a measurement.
{"formula": "GaN", "crystal": "GaN", "space_group": "P6_3mc", "property": "how much a point defect lowers the lattice thermal conductivity", "of": {"defect": "Sb on Ga's site", "site": "2b (0.3333, 0.6667, 0)", "charge": 0, "unpaired_electrons": 0, "guest's_distance_from_that_site_in_r²SCAN_Å": 0.11, "masses_amu": {"Sb": 121.8, "Ga": 69.7}, "1e20_per_cm3_as_percent_of_the_atoms": 0.11}, "series": ["Defects on Ga's site in GaN, at a charge of 0, as scatterers of heat", "Sb on Ga's site in GaN, at each charge, as a scatterer of heat", "Sb on Ga's site in different crystals, at a charge of 0, as a scatterer of heat"], "method": {"programs": "VASP 6.6.1 for the forces, phono3py 4.13 for three-phonon scattering and the Boltzmann equation, FourPhonon 1.3 for four-phonon scattering, and our own scripts for the sum over the three lowest branches, isotope scattering (by Tamura's formula), relaxations, force constants and T-matrix", "steps": ["The defect's spin and starting structure were taken from a separate search of ours in VASP, among several structures. By that search's energies in r²SCAN, set against HSE06's band edges, this is its stable charge for Fermi levels from 2.8 to 3.21 eV above the valence-band top, in a gap of 3.21 eV.", "It was relaxed in r²SCAN in supercells of 72 and 192 sites, and from r²SCAN's structure in HSE06 and in PBEsol in 72, each at that method's own lattice constants. Since one k-point can distort a defect in the small supercell, r²SCAN relaxed it there with 3 symmetric ones, and the force that one alone then leaves was taken out of the other two methods' relaxations. Its distances and stretching constants are given for the large supercell in r²SCAN, and for the small one in the other two.", "In each of those, force constants were calculated for the guest and its first neighbours, and for any far-moved or spin-bearing atoms and their neighbours, by moves of ±0.02 Å, with symmetry used for equivalent atoms. In r²SCAN's small supercell that was done for the nearest 19 atoms, out to about the second neighbours, and every method takes the outer ones' part from there. HSE06 and PBEsol take the change from the small supercell to the large one from r²SCAN. Further out, to about 9 Å, the change in the force constants comes from the defect's strain and the pure crystal's third-order constants.", "Each phonon's rate of scattering is the T-matrix's, which holds to all orders for one defect in an endless crystal (after Mingo and others, 2010). It's averaged over the defect's orientations, multiplied by the concentration, and added to the phonon's other rates. A rate that is given for a frequency is a weighted mean over the phonons within about 12% of it, each scaled to it as the fourth power (or within about 20% and as the square, for the pure crystal's). So near a sharp resonance it can be far from the rate at that very frequency. Mass and bonds interfere, so their separate parts don't add up to the whole. A resonance here is a frequency at which one scattering channel's phase shift rises through an odd multiple of π/2, where that channel scatters as strongly as it can. It may be sharp or very broad, and is counted only if the shift goes on by at least 0.1π before it falls back. The shifts are found with the crystal's spectrum smoothed over about 0.2% of its highest frequency, so a resonance that needs a sharper feature of that spectrum, such as a flat band's edge, isn't counted. In 200 tests on coarser grids of frequencies and wavevectors, 96% gave the same result within 3%. In the others the lowest resonance moved by up to 60%, or was found on only one grid.", "The pure crystal was relaxed in each method, at 0 K and with no thermal expansion. HSE06's was relaxed in r²SCAN with the hybrid's change in the forces and stress added, as found in a supercell of 72 atoms.", "Its harmonic force constants come from moving each atom by ±0.02 Å, in r²SCAN in a supercell of 192 atoms. HSE06's and PBEsol's are those, plus the method's own difference from r²SCAN in 72 atoms. Each supercell has one k-point, away from Γ, and a cutoff of 420 eV. The dipoles' long-range part has VASP's Born charges in PBEsol, and the electronic permittivity in r²SCAN from our DFT code. It's multiplied by 1.05 in HSE06 and 0.91 in PBEsol, as fitted to their distant force constants.", "Its third- and fourth-order constants were fitted to the forces in small, randomly shaken supercells, in r²SCAN and in PBEsol. HSE06 has no fit of its own. It takes r²SCAN's, with the third order multiplied by 0.99, the ratio of the two methods' cubic forces in one shaken supercell.", "The conductivity is the lattice's alone, with three-phonon, four-phonon and natural isotope scattering, and is a mean over directions unless one is named. Relaxation times were summed over a mesh of 10,935 wavevectors, except in the three lowest branches, which our own script summed over 6,000 distinct ones that crowd towards Γ. There the three- and four-phonon rates are interpolated, with the three-phonon ones near Γ calculated on meshes two and four times as fine. For longer waves than were calculated, both are taken to fall as the square of the frequency. What the full solution of the Boltzmann equation adds to the relaxation times' result was taken from a mesh of 2,025 wavevectors, and the tunnelling between branches was added."], "known_error": "This method missed our pass mark against measurements at 300 K. For 11 impurities that give few free carriers, r²SCAN's added thermal resistivity is typically off by a factor of 1.6, either way, where the mark was 1.5. The worst three are off by 2.5 to 3, and the conductivity itself typically by 22%. Of 21 pairs of their samples that differ clearly, 15 are in the right order. A twelfth impurity gave no result. The change in the force constants is cut off beyond the nearest atoms, in every method alike. Against r²SCAN's own forces for a frozen sound wave, on ten dopants, that put the bonds' part of the scattering off by about 10% in the middle of the acoustic band, and by a typical factor of 1.5 (2.7 at worst) at the lowest frequencies tested, either way. Against published calculations of 12 defects, r²SCAN's added resistivity is within 40% for nine. For three shallow dopants it's about two to four times smaller than theirs, which we haven't explained."}, "results": {"r²SCAN": {"mean_conductivity_at_300_K_W_per_m_K": {"pure": 236, "1e17 per cm³": 235, "1e18 per cm³": 226, "1e19 per cm³": 179, "1e20 per cm³": 84.3, "1e21 per cm³": 27.8}, "defects_per_cm3_that_lower_it_by": {"a tenth": 2.7e+18, "half": 4.4e+19}, "with_1e20_defects_per_cm3": {"fall_at_300_K_percent": 64, "added_thermal_resistivity_at_300_K_m_K_per_kW": 7.6, "conductivity_at_300_K_with_part_of_the_scattering_W_per_m_K": {"the change of mass alone": 159, "the change of the bonds alone": 99.1}, "other_conductivities_W_per_m_K": {"across c, at 300 K": {"pure": 234, "with_defects": 84.8}, "along c, at 300 K": {"pure": 241, "with_defects": 83.5}, "at 200 K": {"pure": 388, "with_defects": 113}, "at 400 K": {"pure": 169, "with_defects": 69.4}, "at 600 K": {"pure": 106, "with_defects": 52.6}, "with boundaries that limit free paths to 20 nm, at 300 K": {"pure": 21.3, "with_defects": 15.3}, "with boundaries that limit free paths to 100 nm, at 300 K": {"pure": 61.5, "with_defects": 30.7}, "with boundaries that limit free paths to 1000 nm, at 300 K": {"pure": 147, "with_defects": 49.8}}, "below_which_half_of_the_heat_is_carried_by_relaxation_times_at_300_K": {"frequency_THz": {"pure": 3.5}, "free_path_nm": {"pure": 350}}, "mean_scattering_rates_of_phonons_at_300_K_per_ns": {"1 THz": {"by_the_defects": 0.31, "by_their_mass_alone": 0.027, "by_their_bonds_alone": 0.24, "in_the_pure_crystal": 1.3}, "1.5 THz": {"by_the_defects": 2.5, "by_their_mass_alone": 0.15, "by_their_bonds_alone": 1.5, "in_the_pure_crystal": 2.2}, "2 THz": {"by_the_defects": 20, "by_their_mass_alone": 0.58, "by_their_bonds_alone": 7.6, "in_the_pure_crystal": 3.9}, "3 THz": {"by_the_defects": 140, "by_their_mass_alone": 5.7, "by_their_bonds_alone": 140, "in_the_pure_crystal": 12}, "4 THz": {"by_the_defects": 75, "by_their_mass_alone": 45, "by_their_bonds_alone": 83, "in_the_pure_crystal": 30}, "6 THz": {"by_the_defects": 68, "by_their_mass_alone": 22, "by_their_bonds_alone": 54, "in_the_pure_crystal": 27}}}, "lowest_resonance": {"frequency_THz": 2.7}, "the_guest's_neighbours": [{"to": "3 N", "distance_Å": 2.11, "stretching_constant_eV_per_Å2": 10.0}, {"to": "1 N", "distance_Å": 2.63, "stretching_constant_eV_per_Å2": 0.2}], "Ga's_neighbours_in_the_pure_crystal": [{"to": "4 N", "distance_Å": 1.95, "stretching_constant_eV_per_Å2": 8.2}], "principal_stiffnesses_against_moving_that_atom_alone_eV_per_Å2": {"Sb": [17.1, 17.6, 17.6], "Ga in the pure crystal": [18.7, 19.2, 19.2]}}, "HSE06": {"mean_conductivity_at_300_K_W_per_m_K": {"pure": 234, "1e17 per cm³": 233, "1e18 per cm³": 225, "1e19 per cm³": 181, "1e20 per cm³": 88.3, "1e21 per cm³": 30.1}, "defects_per_cm3_that_lower_it_by": {"a tenth": 2.9e+18, "half": 4.9e+19}, "with_1e20_defects_per_cm3": {"fall_at_300_K_percent": 62, "added_thermal_resistivity_at_300_K_m_K_per_kW": 7.1, "conductivity_at_300_K_with_part_of_the_scattering_W_per_m_K": {"the change of mass alone": 160, "the change of the bonds alone": 104}, "other_conductivities_W_per_m_K": {"across c, at 300 K": {"pure": 235, "with_defects": 89.0}, "along c, at 300 K": {"pure": 234, "with_defects": 86.8}, "at 200 K": {"pure": 390, "with_defects": 120}, "at 400 K": {"pure": 167, "with_defects": 72.0}, "at 600 K": {"pure": 104, "with_defects": 53.8}, "with boundaries that limit free paths to 20 nm, at 300 K": {"pure": 21.5, "with_defects": 15.7}, "with boundaries that limit free paths to 100 nm, at 300 K": {"pure": 60.9, "with_defects": 31.4}, "with boundaries that limit free paths to 1000 nm, at 300 K": {"pure": 144, "with_defects": 50.9}}, "below_which_half_of_the_heat_is_carried_by_relaxation_times_at_300_K": {"frequency_THz": {"pure": 3.4}, "free_path_nm": {"pure": 370}}, "mean_scattering_rates_of_phonons_at_300_K_per_ns": {"1 THz": {"by_the_defects": 0.28, "by_their_mass_alone": 0.026, "by_their_bonds_alone": 0.22, "in_the_pure_crystal": 1.2}, "1.5 THz": {"by_the_defects": 2.3, "by_their_mass_alone": 0.15, "by_their_bonds_alone": 1.4, "in_the_pure_crystal": 2.1}, "2 THz": {"by_the_defects": 18, "by_their_mass_alone": 0.55, "by_their_bonds_alone": 6.9, "in_the_pure_crystal": 3.9}, "3 THz": {"by_the_defects": 150, "by_their_mass_alone": 5.2, "by_their_bonds_alone": 130, "in_the_pure_crystal": 12}, "4 THz": {"by_the_defects": 71, "by_their_mass_alone": 43, "by_their_bonds_alone": 70, "in_the_pure_crystal": 30}, "6 THz": {"by_the_defects": 65, "by_their_mass_alone": 23, "by_their_bonds_alone": 52, "in_the_pure_crystal": 29}}}, "lowest_resonance": {"frequency_THz": 2.7}, "the_guest's_neighbours": [{"to": "3 N", "distance_Å": 2.08, "stretching_constant_eV_per_Å2": 11.6}, {"to": "1 N", "distance_Å": 2.69, "stretching_constant_eV_per_Å2": 0.2}], "Ga's_neighbours_in_the_pure_crystal": [{"to": "3 N", "distance_Å": 1.94, "stretching_constant_eV_per_Å2": 8.1}, {"to": "1 N", "distance_Å": 1.95, "stretching_constant_eV_per_Å2": 7.6}], "principal_stiffnesses_against_moving_that_atom_alone_eV_per_Å2": {"Sb": [18.4, 18.9, 18.9], "Ga in the pure crystal": [18.4, 19.4, 19.4]}}, "PBEsol": {"no_result": "Set in the endless crystal, the defect's force constants in PBEsol leave one distortion unstable, though the supercell showed no clear instability. So it lies too near an instability for harmonic scattering rates."}}, "agreement": "At 300 K, 1e20 of these defects per cm³ lower the mean conductivity by 64% in r²SCAN and 62% in HSE06. So the methods agree closely on the added resistivity, whose largest value is 1.08 times the smallest. Beside that of the Ga that it replaces, the guest's mean stiffness is 8% lower in r²SCAN and 1% lower in HSE06. In r²SCAN and HSE06 the change of the bonds alone scatters more than that of mass. The lowest resonance is at 2.7 THz in r²SCAN and 2.7 THz in HSE06.", "structure": {"host": {"cell_in_Å": {"r²SCAN": {"a": 3.189, "c": 5.193}, "HSE06": {"a": 3.184, "c": 5.18}, "PBEsol": {"a": 3.181, "c": 5.182}}, "sites_in_r²SCAN": [["Ga", "2b", 0.3333, 0.6667, 0.0], ["N", "2b", 0.3333, 0.6667, 0.3768]], "starting_structure": "a calculated one from the Materials Project"}, "the_guest's_place_in_r²SCAN_as_fractions_of_the_cell": [0.333, 0.667, 0.02], "nearby_atoms_in_r²SCAN_in_Å_from_the_guest_with_x_along_a_and_y_in_the_plane_of_a_and_b": [["Sb", 0.0, 0.0, 0.0], ["N", 1.67, -0.96, -0.86], ["N", 0.0, 1.92, -0.86], ["N", -1.67, -0.96, -0.86], ["N", 0.0, 0.0, 2.63], ["Ga", 1.64, -0.95, 2.61], ["Ga", -1.61, 2.79, -0.11], ["Ga", 1.61, -2.79, -0.11], ["Ga", 3.22, 0.0, -0.11], ["Ga", 1.61, 2.79, -0.11], ["Ga", -3.22, 0.0, -0.11], ["Ga", -1.64, -0.95, 2.61], ["Ga", -1.61, -2.79, -0.11], ["Ga", 0.0, 1.89, 2.61], ["Ga", 1.61, -0.93, -2.8], ["Ga", 0.0, 1.86, -2.8], ["Ga", -1.61, -0.93, -2.8], ["N", 0.0, 0.0, -3.38]]}, "notes": {"on all the methods": ["These values are for this defect alone, spread at random, with no clusters or precipitates. The higher concentrations may be far more than the crystal can dissolve.", "Spin–orbit coupling is left out.", "In r²SCAN, the added resistivity at 1e20 per cm³ changes by 1.9% without the finest mesh of wavevectors, by relaxation times, and by 0.39% if the second neighbours' own force constants come from the strain alone.", "The pure crystal's own force constants and scattering rates were calculated once beforehand, in 599 core-hours, which the runs below leave out."]}, "run_times": ["r²SCAN relaxation in VASP, 4 runs (72 to 192 atoms): 806 to 2,405 s each on 32 vCPUs (AMD EPYC).", "r²SCAN relaxation in VASP (72 atoms): 133 s on 16 vCPUs (Intel Xeon).", "r²SCAN force constants in VASP, 2 runs (72 atoms): 1,968 to 2,975 s each on 16 vCPUs (Intel Xeon).", "the change in the force constants, and the supercell's stability, 4 runs: 1 to 3 s each on 4 vCPUs (AMD EPYC, Intel Xeon).", "r²SCAN force constants in VASP, 5 runs (192 atoms): 2,112 to 5,579 s each on 32 vCPUs (AMD EPYC, Intel Xeon).", "the T-matrix, and the Boltzmann equation in phono3py, 2 runs: 249 to 340 s each on 16 vCPUs (AMD EPYC).", "the scattering's phase shifts, for any resonances, 2 runs: 60 to 62 s each on 16 vCPUs (AMD EPYC).", "HSE06 relaxation in VASP (72 atoms): 1,148 s on 32 vCPUs (AMD EPYC).", "HSE06 force constants in VASP, 5 runs (72 atoms): 1,207 to 2,331 s each on 32 vCPUs (AMD EPYC).", "PBEsol relaxation in VASP (72 atoms): 329 s on 16 vCPUs (AMD EPYC).", "PBEsol force constants in VASP (72 atoms): 1,138 s on 16 vCPUs (Intel Xeon).", "the T-matrix, and the Boltzmann equation in phono3py, with no result: 35 s on 16 vCPUs (AMD EPYC)."]}